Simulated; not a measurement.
{"formula": "MgCd7Te8", "space_group": "F-43m", "property": "pair of antisites", "of": {"defect": "Cd and Mg on each other's sites", "charge": 0}, "method": {"name": "r²SCAN+rVV10 supercell, relaxed in a fixed cell", "program": "dft", "known_error": "It wasn't checked against measurement; in seven tests a larger cell changed it by up to 0.34 eV, and may change it by more where the two atoms aren't neighbours or leave their sites."}, "notes": ["Two nearby atoms of unlike elements, from among Cd, Mg and Te, were exchanged in a supercell of 64 atoms that repeats every 13.0 Å, and all atoms were relaxed in the fixed cell.", "Only the neutral defect was calculated, though in a crystal with a gap a charged one may cost less.", "An element's sites are numbered in the order in which the structure lists them.", "The values leave out spin–orbit coupling.", "The remaining notes are on the crystal's structure and ground state.", "The gap in r²SCAN+rVV10 is typically 20 to 30% too narrow, by our tests.", "With spin–orbit coupling a gap in r²SCAN+rVV10 is usually too narrow, so it needn't be nearer the real one than the gap without."], "caution": "The crystal's structure or ground state is in some doubt; see the notes after the results.", "values": {"energy_to_exchange_two_nearby_atoms_eV": 0.0}, "structure": {"cell": {"a": 13.013}, "sites": [["Mg", "4a", 0, 0, 0], ["Cd", "4b", 0.5, 0.5, 0.5], ["Cd", "24g", 0.0007, 0.25, 0.25], ["Te", "16e", 0.1236, 0.1236, 0.1236], ["Te", "16e", 0.625, 0.625, 0.625]], "relaxed_in": "r²SCAN+rVV10", "starting_structure": "an ordered model of a disordered alloy, made by putting other elements into a structure from the Materials Project or the Crystallography Open Database and relaxing it with the learned potential PET-OMat"}, "ground_state": {"method": "r²SCAN+rVV10", "program": "dft", "energy_above_hull_meV_per_atom": 1, "magnetic_order": "none"}, "notes_on_the_results": {"notes": ["The cheapest pair is Cd2–Mg (4.60 Å), whose exchange takes 0.00 eV.", "The mean distance to the atoms that were nearest to each site goes from 2.82 to 2.78 Å with Mg on Cd2's site (4 Te) and from 2.79 to 2.82 Å with Cd on Mg's site (4 Te).", "The crystal's gap in r²SCAN+rVV10 is 1.37 eV, and the swap leaves no level deep in it, and no free electrons or holes.", "A learned potential (PET-OMat) gave DFT its first guesses, and found no other low minimum by pushing the atoms around this pair, leaving aside any in which it goes back. Also relaxed: Cd1–Mg (6.51 Å), at the same energy. Further pairs were relaxed only with that potential, which puts Cd1–Te2 (2.82 Å), Cd2–Te2 (2.82 Å), Cd2–Te1 (2.82 Å) and 3 more higher, though it can misrank them.", "The remaining notes are on the crystal's structure and ground state.", "The ground state's band edges weren't searched for again with spin–orbit coupling, so its gap with that may be too wide."]}, "run_times": {"this_property": ["The learned potential PET-OMat, relaxations of a supercell with an antisite pair (64 atoms, 8 defect positions): 39 s on 16 vCPUs (AMD EPYC).", "r²SCAN+rVV10 relaxation in a fixed cell, 3 runs (64 atoms, 4 k-points): from 28 s (3 steps) to 41 s (4 steps) on 16 vCPUs (AMD EPYC), summing to 1.7 min.", "r²SCAN+rVV10 single point, 6 runs (64 atoms): from 38 s (2×2×2 k-mesh) to 68 s (4 k-points, spin-polarised) on 16 vCPUs (AMD EPYC), summing to 5.0 min.", "r²SCAN+rVV10 single point (16 atoms, 32 k-points): 18 s on 4 vCPUs (AMD EPYC).", "Together these used 2.0 vCPU-hours.", "Its runs, timed or not, include those on the perfect crystal."]}}